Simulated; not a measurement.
{"formula": "Cs2Sc2NpTe6", "space_group": "C2/m", "property": "altermagnetism and spin splitting", "method": {"name": "r²SCAN+rVV10", "program": "dft", "known_error": "Its classing of a given order agreed with a second analysis for all 137 antiferromagnets in our tests, so it is as sure as the calculated order and structure."}, "notes": ["These values belong to the calculated collinear order, which may well not be the real one, and another order would have others.", "The values leave out spin–orbit coupling.", "The remaining notes are on the crystal's structure and ground state.", "A partly filled 5f shell has several states in r²SCAN, and a calculation can end in one that is up to 0.1 eV per atom above the lowest, with another gap and another ranking of the magnetic orders.", "The moments on neptunium are the spins alone, without the orbital moment, which opposes the spin and is usually as large or larger. The real moments on neptunium, and their order, may be quite different, or they may vanish.", "With moments on an open 5f shell, the gap in r²SCAN+rVV10 was typically one to two thirds of HSE06's in our tests, both without spin–orbit coupling, which may narrow them.", "With spin–orbit coupling a gap in r²SCAN+rVV10 is usually too narrow, so it needn't be nearer the real one than the gap without.", "r²SCAN+rVV10 can choose the wrong magnetic order, or give one to a crystal that really has none."], "caution": "The crystal's structure or ground state is in some doubt; see the notes after the results.", "structure": {"cell": {"a": 7.393, "b": 12.86, "c": 9.371, "beta": 104.96}, "sites": [["Cs", "4g", 0, 0.1638, 0], ["Sc", "4h", 0, 0.3324, 0.5], ["Np", "2c", 0, 0, 0.5], ["Te", "4i", 0.2857, 0, 0.3153], ["Te", "8j", 0.2334, 0.1703, 0.6849]], "relaxed_in": "r²SCAN+rVV10", "starting_structure": "a calculated one from the Alexandria database"}, "values": {"is_altermagnet": false, "largest_spin_moment_within_a_sphere_μB": 3.28}, "ground_state": {"method": "r²SCAN+rVV10", "program": "dft", "energy_above_hull_meV_per_atom": 26, "magnetic_order": "antiferromagnetic"}, "notes_on_the_results": {"notes": ["In the calculated order, spins are opposed in all of the Np–Np pairs at 7.39 Å and in half at 7.42 Å. The real crystal's pattern can be another.", "It isn't an altermagnet, since a translation takes one spin's atoms to the other's, which makes the two spins' bands the same at every k-point. None of the orders that were searched is one.", "The remaining notes are on the crystal's structure and ground state.", "The ground state's band edges weren't searched for again with spin–orbit coupling, so its gap with that may be too wide."]}}